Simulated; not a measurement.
{"formula": "In2AsP", "space_group": "P-4m2", "property": "point defect", "of": {"defect": "Mg on In's site"}, "method": {"name": "DD-RSH-CAM supercell at one k-point, with the atoms held where r²SCAN+rVV10 left them after a search in PBEsol, and corrected for its size", "program": "VASP 6.6.1, with our DFT code for the band gap and the permittivities, and pydefect 0.10.1 for the correction", "known_error": "Four deep acceptors' levels were 0.4 to 1.2 eV deeper than measured."}, "notes": ["Charges from +1 to −1 were calculated, in a supercell of 48 atoms whose images lie 11.2 Å apart. There, at one mean-value k-point, away from Γ, VASP relaxed eight defect structures with PBEsol, and then, with r²SCAN+rVV10, the best at each charge that the defect held. A relaxation stops, often at its first step in the second functional, once it is predicted to gain under 4 meV more in the first or 8 meV in the second, and that gain is counted. One that runs out of steps may have up to 50 meV left. The size correction (after Kumagai and Oba) uses a static permittivity of 13.9 to 14.0 by axis.", "Only the nearest neighbours are listed, so longer bonds may be left out.", "A shallow level's depth isn't the hybrid's own, since the model takes its mass and permittivity from the study in r²SCAN."], "caution": "Some of these results are doubtful; see the notes after them.", "structure": {"cell": {"a": 4.231, "c": 5.98}, "sites": [["In", "2g", 0, 0.5, 0.2578], ["As", "1a", 0, 0, 0], ["P", "1c", 0.5, 0.5, 0.5]], "relaxed_in": "r²SCAN+rVV10", "starting_structure": "a calculated one from the Materials Project"}, "values": {"host_band_gap_eV": 0.93, "stable_charges": [0, -1], "transition_levels": [{"charges": "0/-1", "above_valence_band_eV": 0.02, "below_conduction_band_eV": 0.9, "kind": "shallow acceptor"}]}, "ground_state": {"method": "r²SCAN+rVV10", "program": "our DFT code", "energy_above_hull_meV_per_atom": 5, "magnetic_order": "none"}, "notes_on_the_results": {"notes": ["VASP then ran DD-RSH-CAM on two of the defect's structures and on the perfect cell, with the atoms held. Those are the states that were stable in r²SCAN or might become so, and the hybrid hasn't tested any other charge. The valence-band top is the perfect cell's highest level, moved by r²SCAN's step from its k-point to the true top, and the gap of 0.9 eV is DD-RSH-CAM's by our DFT code. DD-RSH-CAM's share of exact exchange falls from 100% at short range to 9% at long range, which is the inverse of the crystal's electronic permittivity, and is half way between at 0.4 Å.", "As the Fermi level rises through the gap, the defect's charge goes from 0 to −1. (0/−1) is shallow: no deeper state of its hole was found, and a hydrogen-like model with a calculated band mass of 0.32 free-electron masses binds it by roughly 0.023 eV. No positive state was found to be stable in the gap.", "Counting from the valence-band top, the study from r²SCAN+rVV10's energies, in HSE06's gap of 0.9 eV, has (0/−1) shallow, about 0.023 eV from the valence-band top by a hydrogen-like model.", "At a charge of −1, it has 2 P at 2.50 Å and 2 As at 2.56 Å, where In had 2 P at 2.56 Å and 2 As at 2.62 Å.", "In DD-RSH-CAM some of the charge is in a band at a charge of 0, so that state is left out.", "These further numbers aren't settled. A state at a charge of 0 isn't counted, since some of the charge is in a band. If it is counted, then by DD-RSH-CAM's own states, at 0 and −1, (0/−1) lies 0.21 eV above the valence-band top. The energy of so spread a hole depends on the cell. At its one k-point, the perfect crystal's highest filled level lies 0.12 eV below the valence-band top, and the hole gains up to 0.16 eV by exchange with itself.", "Another form of this crystal is 3 meV per atom lower, so this one may be unstable to a distortion that this supercell can't hold.", "The remaining notes are on the crystal's structure and ground state.", "At its size, the gap in r²SCAN+rVV10 is typically 20 to 40% too narrow, by our tests, and can be under half the real one."]}, "run_times": {"this_property": ["Our DFT code, r²SCAN DFPT permittivity and Born charges with their ground state (4 atoms, 392 k-points, further k-points of its own for the field's response): 71 s on 4 vCPUs (AMD EPYC).", "Our DFT code, RPA@r²SCAN dielectric matrix at one q-point with its ground state (4 atoms, 4 k-points, 961 empty bands, 150 eV screening cutoff): 8 s on 16 vCPUs (AMD EPYC).", "Our DFT code, DD-RSH-CAM single point (4 atoms, 245 k-points): 38 s on 16 vCPUs (AMD EPYC).", "Our DFT code, r²SCAN single point, 2 runs (4 atoms): 4 s (96 k-points) and 6 s (392 k-points) on 4 vCPUs (AMD EPYC).", "Our DFT code, r²SCAN single point with band energies, 3 runs (4 atoms): from 6 s (216 k-points, bands at 3 k-points) to 10 s (216 k-points, bands at 123 k-points) on 4 vCPUs (AMD EPYC), summing to 22 s.", "Our DFT code, HSE06 single point (4 atoms, 245 k-points): 21 s on 16 vCPUs (AMD EPYC).", "Our DFT code, r²SCAN DFPT Γ-point phonons, permittivity and Born charges with their ground state (4 atoms, 392 k-points, further k-points of its own for the field's response): 32 s on 16 vCPUs (AMD EPYC).", "pydefect, finite-size charge corrections, 8 runs: 2 to 3 s each on 4 vCPUs (AMD EPYC), summing to 17 s.", "Its runs, timed or not, include those on the perfect crystal, and the semilocal search for the defect's structures."]}}